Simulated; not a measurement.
{"formula": "AsOF3", "space_group": "P1", "property": "second-order optical susceptibility", "method": {"name": "r²SCAN perturbation theory to third order, for the electrons at low frequency with the ions held, on the structure from r²SCAN+rVV10", "program": "The DFT code, with our own scripts for the figures over directions", "known_error": "In our tests on 17 crystals with gaps over 1.5 eV in r²SCAN, a main entry was typically 15% from the one measured with infrared light and at worst 3 times it, in NaNO₂, and small entries were far rougher."}, "notes": ["The response has local fields but no excitons, and keeps r²SCAN's own gap, which is about 4.5 eV on its k-mesh, though a mesh can miss the band edges.", "d is half of χ⁽²⁾, in Voigt's notation with x along a and y in the plane of a and b. Symmetry, and Kleinman's at low frequency, gives the entries that aren't listed, and all change sign in the inverted crystal.", "A powder's d is Kurtz and Perry's root mean square over orientations, which ignores phase matching. The largest d is a size, without its sign.", "The remaining notes are on the crystal's structure and ground state.", "The gap of a halide in r²SCAN+rVV10 is typically 25 to 35% too narrow, by our tests."], "caution": "The crystal's structure or ground state is in some doubt; see the notes after the results.", "structure": {"cell": {"a": 5.243, "b": 5.217, "c": 5.27, "alpha": 87.98, "beta": 89.53, "gamma": 118.24}, "sites": [["As", "1a", 0, 0, 0], ["As", "1a", 0.4631, 0.8789, 0.6945], ["O", "1a", 0.1859, 0.7917, 0.8968], ["O", "1a", 0.6999, 0.7674, 0.7862], ["F", "1a", -0.1579, 0.7373, 0.237], ["F", "1a", 0.2812, 0.2141, 0.1847], ["F", "1a", 0.6341, 0.2287, 0.5958], ["F", "1a", 0.3281, 0.7146, 0.4262], ["F", "1a", 0.7966, 0.168, 0.0846], ["F", "1a", 1.1552, 0.2447, 0.7416]], "relaxed_in": "r²SCAN+rVV10", "starting_structure": "a guess, made by putting other elements into another crystal's structure, and relaxing or resizing it with learned potentials"}, "values": {"powder_d_pm_per_V": 1.29, "largest_d_with_pump_and_harmonic_polarised_alike_pm_per_V": 3.06, "light_polarised_for_that_d": "at θ = 87° from z and φ = −10° from x", "d_pm_per_V": {"d11": 2.88, "d16": -0.57, "d13": -0.48, "d22": -0.38, "d31": 0.25, "d33": 0.19, "d23": -0.07, "d32": -0.07, "d12": -0.05, "d14": 0.03}, "refractive_indices_for_light_polarised": {"at θ = 81° from z and φ = −89° from x": 1.463, "at θ = 9° from z and φ = 77° from x": 1.494, "at θ = 88° from z and φ = −179° from x": 1.604}, "miller_ratio_pm_per_V": 0.566}, "ground_state": {"method": "r²SCAN+rVV10", "program": "dft", "energy_above_hull_meV_per_atom": 6, "magnetic_order": "none"}, "notes_on_the_results": {"notes": ["Miller's ratio is the powder's d over the cube of the mean linear susceptibility. The run bounds its own numerical error at 0.01 pm/V in an entry of d.", "The remaining notes are on the crystal's structure and ground state.", "The crystal's relaxation moved far from the starting structure.", "The crystal lies 6 meV per atom above another structure of this formula, one from our own calculations in space group P-1, made of separate As₄O₄F₁₂ molecules."]}, "run_times": {"this_property": ["r²SCAN DFPT Raman tensors and χ⁽²⁾ with their ground state (10 atoms, 3×3×3 k-mesh, 5×5×5 k-mesh for the density and further k-points of its own for the field's response): 57 s on 16 vCPUs (AMD EPYC)."]}}